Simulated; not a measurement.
{"formula": "LaGaSe2", "space_group": "Cm", "property": "Raman spectrum", "method": {"name": "harmonic modes at Γ, from force constants by displacements in r²SCAN+rVV10, and Born charges and Raman tensors by perturbation theory in r²SCAN, with Placzek's formula for a powder's areas at 532 nm and 300 K, off resonance", "program": "The DFT code, with our own scripts for the modes, their symmetries and their areas", "known_error": "In our tests on 40 insulators, half of 110 measured Raman lines were met within 1.4%, and nine in ten within 7%; the line of largest area was the one that is measured strongest in 8 of 10 crystals (whose spectra we took from memory), and no efficiency was set against a measured one."}, "notes": ["Strongest means of largest area. Widths aren't calculated, and a narrow line may stand taller.", "Only a few kinds of bond are examined in naming a mode's motion, so it may also stretch others.", "Stability away from Γ wasn't calculated."], "caution": "Some of these results are doubtful; see the notes after them.", "structure": {"cell": {"a": 8.378, "b": 8.583, "c": 5.889, "beta": 110.98}, "sites": [["La", "4b", 0, 0.2485, 0], ["Ga", "2a", 0.0628, 0, 0.4199], ["Ga", "2a", 0.6527, 0, 0.413], ["Se", "2a", 0.2163, 0, 0.8639], ["Se", "2a", 0.7129, 0, 0.8549], ["Se", "4b", 0.3564, 0.2606, 0.4234]], "relaxed_in": "r²SCAN+rVV10", "starting_structure": "a calculated one from the Alexandria database"}, "values": {"lines_allowed_by_symmetry": 21, "strongest_line_cm-1": 127, "strongest_line_percent_of_area": 20, "strongest_line_efficiency_1e-9_per_cm_per_sr": 12000, "total_efficiency_1e-9_per_cm_per_sr": 59000, "lines": [{"frequency_cm-1": 63, "symmetry": "A′", "area_percent_of_strongest": 4, "kinetic_energy_and_motion": "Ga 69%, La 20%"}, {"frequency_cm-1": 76, "symmetry": "A″", "area_percent_of_strongest": 80, "kinetic_energy_and_motion": "La 66%, Se 19%, Ga 15%"}, {"frequency_cm-1": 87, "symmetry": "A′", "area_percent_of_strongest": 57, "kinetic_energy_and_motion": "Ga 60%, Se 27%; bends Ga₂Se₄ groups"}, {"frequency_cm-1": 91, "symmetry": "A′", "area_percent_of_strongest": 71, "kinetic_energy_and_motion": "Ga 41%, La 35%, Se 24%"}, {"frequency_cm-1": 92, "symmetry": "A″", "area_percent_of_strongest": "<1", "kinetic_energy_and_motion": "Se 48%, Ga 29%, La 23%; turns Ga₂Se₄ groups"}, {"frequency_cm-1": 94, "symmetry": "A″", "area_percent_of_strongest": 1, "kinetic_energy_and_motion": "Se 56%, La 24%, Ga 20%"}, {"frequency_cm-1": 112, "symmetry": "A″", "area_percent_of_strongest": "<1", "kinetic_energy_and_motion": "La 45%, Se 40%"}, {"frequency_cm-1": 118, "symmetry": "A′", "area_percent_of_strongest": 34, "kinetic_energy_and_motion": "Se 67%, Ga 24%; bends Ga₂Se₄ groups"}, {"frequency_cm-1": 127, "symmetry": "A′", "area_percent_of_strongest": 100, "kinetic_energy_and_motion": "Se 74%, La 18%"}, {"frequency_cm-1": 129, "symmetry": "A″", "area_percent_of_strongest": 19, "kinetic_energy_and_motion": "Se 69%, Ga 28%"}, {"frequency_cm-1": 133, "symmetry": "A′", "area_percent_of_strongest": 9, "kinetic_energy_and_motion": "Se 90%"}, {"frequency_cm-1": 145, "symmetry": "A′", "area_percent_of_strongest": 28, "kinetic_energy_and_motion": "La 52%, Se 38%; stretches La–Se"}, {"frequency_cm-1": 147, "symmetry": "A″", "area_percent_of_strongest": 63, "kinetic_energy_and_motion": "Se 48%, La 29%, Ga 23%; stretches La–Se"}, {"frequency_cm-1": 148, "symmetry": "A″", "area_percent_of_strongest": 10, "kinetic_energy_and_motion": "Se 62%, Ga 22%, La 16%; stretches La–Se"}, {"frequency_cm-1": 151, "symmetry": "A′", "area_percent_of_strongest": 6, "kinetic_energy_and_motion": "Se 71%, La 25%; stretches La–Se"}, {"frequency_cm-1": 156, "symmetry": "A′", "area_percent_of_strongest": 5, "kinetic_energy_and_motion": "Se 72%; bends Ga₂Se₄ groups"}, {"frequency_cm-1": 161, "symmetry": "A′", "area_percent_of_strongest": 6, "kinetic_energy_and_motion": "Se 62%, La 33%; stretches La–Se"}, {"frequency_cm-1": 161, "symmetry": "A″", "area_percent_of_strongest": 6, "kinetic_energy_and_motion": "Se 62%, La 30%; stretches La–Se"}, {"frequency_cm-1": 169, "symmetry": "A″", "area_percent_of_strongest": 5, "kinetic_energy_and_motion": "Se 51%, La 25%, Ga 23%; stretches La–Se"}, {"frequency_cm-1": 228, "symmetry": "A′", "area_percent_of_strongest": "<1", "kinetic_energy_and_motion": "Ga 58%, Se 39%; stretches Ga–Se"}, {"frequency_cm-1": 232, "symmetry": "A′", "area_percent_of_strongest": "<1", "kinetic_energy_and_motion": "Ga 60%, Se 37%; stretches Ga–Se"}], "optical_modes_by_where_symmetry_allows_them": {"Raman and infrared": "12A′ + 9A″"}, "mean_electronic_permittivity": 11.53}, "ground_state": {"method": "r²SCAN+rVV10", "program": "dft", "energy_above_hull_meV_per_atom": 31, "magnetic_order": "none"}, "notes_on_the_results": {"notes": ["The line at 76 cm⁻¹ is 80% as strong as the strongest, so a small error could make them change places.", "In the vibration at 127 cm⁻¹, with the largest move of an atom taken as 0.1 Å, the first-order changes of length include −0.02 to +0.10 Å for Ga–Se (2.47 to 2.69 Å long, and changing most at 2.66) and −0.04 to +0.01 Å for La–Se (3.09 to 3.17 Å long, and changing most at 3.10).", "For the three strongest lines, the sites with at least 15% of the kinetic energy are: Se3 (65%) and La (18%) in the A′ line at 127 cm⁻¹; La (66%) and Se3 (17%) in the A″ line at 76 cm⁻¹; La (35%), Ga2 (23%), Ga1 (18%) and Se2 (17%) in the A′ line at 91 cm⁻¹. An element's sites are numbered in the structure's order.", "With a least direct gap of only 1.25 eV in r²SCAN+rVV10, the Raman strengths are rough, and in our test a gap of 1.2 eV gave ZnO the wrong strongest line. They grow fast as a gap narrows, so any error in the gap shows in them, and a laser of 2.33 eV that is near the real gap, or above it, gives other strengths, by resonance.", "Polar modes are given at their transverse frequencies, with only the Raman area that is scattered within about 15 cm⁻¹ of those. Their longitudinal and oblique waves scatter at other frequencies, up to 241 cm⁻¹, and are left out of the lines, the total and the shares.", "The remaining notes are on the crystal's structure and ground state.", "At its size, the gap in r²SCAN+rVV10 is typically 20 to 40% too narrow, by our tests, and can be under half the real one."]}, "run_times": {"this_property": ["r²SCAN+rVV10 finite-difference Γ-point phonons with their ground state (8 atoms, 120 k-points): 1.8 min on 16 vCPUs (AMD EPYC).", "r²SCAN DFPT permittivity and Born charges with their ground state (8 atoms, 120 k-points, further k-points of its own for the field's response): 62 s on 16 vCPUs (AMD EPYC).", "r²SCAN DFPT Raman tensors and χ⁽²⁾ with their ground state (8 atoms, 4×4×4 k-mesh, 7×7×7 k-mesh for the density and further k-points of its own for the field's response): 6.6 min on 16 vCPUs (AMD EPYC).", "Together these used 2.5 vCPU-hours."]}}